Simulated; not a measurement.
{"formula": "Y(BH4)3", "space_group": "Fm-3c", "property": "orbital make-up of the electronic states", "method": {"name": "r²SCAN, with Löwdin's projections of the states", "program": "our DFT code", "known_error": "In our tests on 61 crystals, our DFT code and VASP agreed within 0.05 eV on a centre and 1 point on a share nine times in ten, but another choice of orbitals often changes a share by 10 to 60% of itself, and typically moves a centre by 0.1 eV, or by 0.3 for an early metal's d and 0.7 for a metal's p."}, "notes": ["Our DFT code projects the states on free atoms' orbitals, made orthogonal by Löwdin's method, and our own script averages over energy, so counts and shares are approximate.", "A shell's centre is the mean energy of the middle 80% of its filled states, over all its element's atoms, and its marks are the means around their 10% and 90% points. Its count includes its share of the bonds, so a formally empty shell has one too.", "Energies are from the valence-band top, and states are counted down to −12 eV, or −17 for Y 4d and B 2p. A shell may have gaps between its marks, so its centre is a mean and needn't be a level. Weight in a distant band can pull a mark far out, and the centre too.", "The shares of the highest filled and the lowest empty state are means over any states that are degenerate with them. Those within 0.3 eV can differ, since a flatter band nearby can outweigh that state.", "The rest of the states lies in shells that aren't named, such as most elements' outer s, or in no orbital, as between the atoms. Most metals' empty p shells aren't projected on, so their neighbours' counts and shares take in part of that weight.", "The d shell of Y is wide enough to take in part of the neighbours' states, so its weight in the filled states can be too high.", "The remaining notes are on the crystal's structure and ground state.", "The gap in r²SCAN is typically 20 to 30% too narrow, by our tests."], "structure": {"cell": {"a": 10.993}, "sites": [["Y", "8b", 0, 0, 0], ["B", "24c", 0.25, 0, 0], ["H", "96i", 0, 0.0927, 0.1886]], "relaxed_in": "r²SCAN", "starting_structure": "a calculated one from the Open Quantum Materials Database"}, "values": {"filled_shells": {"Y 4d": {"electrons_per_atom": 1.5, "centre_eV": -2.18, "lower_mark_eV": -6.3, "upper_mark_eV": -0.7}, "B 2p": {"electrons_per_atom": 2.7, "centre_eV": -1.28, "lower_mark_eV": -2.2, "upper_mark_eV": -0.3}, "H 1s": {"electrons_per_atom": 0.9, "centre_eV": -2.39, "lower_mark_eV": -6.6, "upper_mark_eV": -0.4}}, "shares_within_0.3_eV_of_the_valence_band_top_percent": {"H 1s": 52, "B 2p": 45, "Y 4d": 2, "the rest": 1}, "shares_within_0.3_eV_of_the_conduction_band_bottom_percent": {"Y 4d": 73, "B 2p": 25, "H 1s": 1, "the rest": 1}, "shares_of_the_highest_filled_state_percent": {"H 1s": 51, "B 2p": 48, "the rest": 1}, "shares_of_the_lowest_empty_state_percent": {"Y 4d": 73, "B 2p": 26, "the rest": 1}}, "ground_state": {"method": "r²SCAN", "program": "our DFT code", "energy_above_hull_meV_per_atom": 0, "magnetic_order": "none"}, "run_times": {"this_property": ["Our DFT code, r²SCAN single point with density of states (32 atoms, 4×4×4 k-mesh, 9×9×9 k-mesh for the density of states): 9 s on 16 vCPUs (AMD EPYC)."]}}